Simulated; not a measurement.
{"series": "recombinative desorption, as the reaction changes (crystal: GaN; face: (000-1); cover of the other sites: H; site: two neighbouring top atoms)", "what_changes": "the reaction", "about": "These values are gathered from the members' own records, and the series may have further members that aren't given here. A pair of members is compared in the methods that have both. The methods disagree on it if two put it in opposite orders, each by more than any stated margin, and it's otherwise too close to tell if one is within that margin. Signs are counted likewise. A percentage is null where the mean size is within the margin. Agreement between methods doesn't show that they're right.", "quantities": [{"quantity": "the barrier from the lowest earlier minimum on the surface to the saddle, in eV", "methods_and_checks": ["Plane-wave PAW DFT on slabs in the DFT code, with no zero-point terms. A learned potential proposed the structures, r²SCAN+rVV10 converged them, and any other method is a single point on those. This sort of step missed our check against measurements. Against 6 measured barriers to the desorption of H₂ from Si, Ge and diamond, and of HCl and HBr from Ge, with zero-point terms added and the lowest of our mechanisms for each, r²SCAN+rVV10 was off by 0.33 eV on average (15% of their mean size), and too high in 4. On the same structures the error was 0.34 eV (15%) in HSE06-D3(BJ), 0.43 eV (19%) in rev-vdW-DF2, 0.49 eV (21%) in RPBE. Of 8 differences over 0.3 eV between those cases, r²SCAN+rVV10 had the right sign in 8, and was off by 0.63 eV (39%) on average. Most of the references rest on desorption peaks with an assumed prefactor, and are uncertain by about 15%. The largest misses, on diamond, are each for one mechanism. RPBE has no dispersion term, so can put a state that dispersion binds, as it does a large adsorbed molecule, far too high. The methods' agreement is therefore also counted without it."], "members": [{"member": "CH₃* + H* → CH₄(g), at two neighbouring top atoms (N–CH₃ and N–H), with one top atom in four uncovered", "note": "Only a part of the step has a saddle."}, {"member": "C₂H₅* + H* → C₂H₆(g), at two neighbouring top atoms (N–C₂H₅ and N–H), with one top atom in four uncovered", "note": "Its own record lists a doubt. The program warned of one of its states in rev-vdW-DF2 and RPBE.", "r²SCAN+rVV10": 3.81, "HSE06-D3(BJ)": 4.14, "rev-vdW-DF2": 3.86, "RPBE": 3.51}, {"member": "H* + H* → H₂(g), at two neighbouring top atoms (N–H and N–H), with one top atom in four uncovered", "note": "Its own record lists a doubt.", "r²SCAN+rVV10": 5.4, "HSE06-D3(BJ)": 5.81, "rev-vdW-DF2": 5.11, "RPBE": 5.19}, {"member": "SiH₃* + H* → SiH₄(g), at two neighbouring top atoms (N–SiH₃ and N–H), with one top atom in four uncovered", "note": "No path was found."}], "agreement": {"margin": 0.03, "all methods but RPBE": {"on_each_member's_sign": {"agree": 2, "disagree": 0}, "on_each_pair's_order": {"agree": 1, "disagree": 0}}, "all methods": {"on_each_member's_sign": {"agree": 2, "disagree": 0}, "on_each_pair's_order": {"agree": 1, "disagree": 0}}, "HSE06-D3(BJ) against r²SCAN+rVV10": {"on_each_member's_sign": {"agree": 2, "disagree": 0}, "on_each_pair's_order": {"agree": 1, "disagree": 0}, "mean_difference": 0.37, "mean_absolute_difference_as_percent_of_the_mean_size": 8.0, "mean_absolute_difference_in_changes_between_members_as_percent_of_their_mean_size": 5.0}, "rev-vdW-DF2 against r²SCAN+rVV10": {"on_each_member's_sign": {"agree": 2, "disagree": 0}, "on_each_pair's_order": {"agree": 1, "disagree": 0}, "mean_difference": -0.12, "mean_absolute_difference_as_percent_of_the_mean_size": 3.7, "mean_absolute_difference_in_changes_between_members_as_percent_of_their_mean_size": 21.4}, "RPBE against r²SCAN+rVV10": {"on_each_member's_sign": {"agree": 2, "disagree": 0}, "on_each_pair's_order": {"agree": 1, "disagree": 0}, "mean_difference": -0.255, "mean_absolute_difference_as_percent_of_the_mean_size": 5.5, "mean_absolute_difference_in_changes_between_members_as_percent_of_their_mean_size": 5.7}}}, {"quantity": "the largest rise on the whole way from the reactants to the products, any desorption included, in eV", "methods_and_checks": ["Plane-wave PAW DFT on slabs in the DFT code, with no zero-point terms. A learned potential proposed the structures, r²SCAN+rVV10 converged them, and any other method is a single point on those. This sort of step missed our check against measurements. Against 6 measured barriers to the desorption of H₂ from Si, Ge and diamond, and of HCl and HBr from Ge, with zero-point terms added and the lowest of our mechanisms for each, r²SCAN+rVV10 was off by 0.33 eV on average (15% of their mean size), and too high in 4. On the same structures the error was 0.34 eV (15%) in HSE06-D3(BJ), 0.43 eV (19%) in rev-vdW-DF2, 0.49 eV (21%) in RPBE. Of 8 differences over 0.3 eV between those cases, r²SCAN+rVV10 had the right sign in 8, and was off by 0.63 eV (39%) on average. Most of the references rest on desorption peaks with an assumed prefactor, and are uncertain by about 15%. The largest misses, on diamond, are each for one mechanism. RPBE has no dispersion term, so can put a state that dispersion binds, as it does a large adsorbed molecule, far too high. The methods' agreement is therefore also counted without it."], "members": [{"member": "CH₃* + H* → CH₄(g), at two neighbouring top atoms (N–CH₃ and N–H), with one top atom in four uncovered", "note": "Its own record lists a doubt. One of its bonds parts where no saddle was located, so its value may be too low.", "r²SCAN+rVV10": 3.91, "HSE06-D3(BJ)": 4.25, "rev-vdW-DF2": 3.99, "RPBE": 3.71}, {"member": "C₂H₅* + H* → C₂H₆(g), at two neighbouring top atoms (N–C₂H₅ and N–H), with one top atom in four uncovered", "note": "Its own record lists a doubt.", "r²SCAN+rVV10": 3.83, "HSE06-D3(BJ)": 4.2, "rev-vdW-DF2": 3.92, "RPBE": 3.51}, {"member": "H* + H* → H₂(g), at two neighbouring top atoms (N–H and N–H), with one top atom in four uncovered", "note": "Its own record lists a doubt.", "r²SCAN+rVV10": 5.4, "HSE06-D3(BJ)": 5.81, "rev-vdW-DF2": 5.11, "RPBE": 5.19}, {"member": "SiH₃* + H* → SiH₄(g), at two neighbouring top atoms (N–SiH₃ and N–H), with one top atom in four uncovered", "note": "No path was found."}], "agreement": {"margin": 0.03, "all methods but RPBE": {"on_each_member's_sign": {"agree": 3, "disagree": 0}, "on_each_pair's_order": {"agree": 3, "disagree": 0}}, "all methods": {"on_each_member's_sign": {"agree": 3, "disagree": 0}, "on_each_pair's_order": {"agree": 3, "disagree": 0}}, "HSE06-D3(BJ) against r²SCAN+rVV10": {"on_each_member's_sign": {"agree": 3, "disagree": 0}, "on_each_pair's_order": {"agree": 3, "disagree": 0}, "mean_difference": 0.373, "mean_absolute_difference_as_percent_of_the_mean_size": 8.5, "mean_absolute_difference_in_changes_between_members_as_percent_of_their_mean_size": 4.5}, "rev-vdW-DF2 against r²SCAN+rVV10": {"on_each_member's_sign": {"agree": 3, "disagree": 0}, "on_each_pair's_order": {"agree": 3, "disagree": 0}, "mean_difference": -0.04, "mean_absolute_difference_as_percent_of_the_mean_size": 3.5, "mean_absolute_difference_in_changes_between_members_as_percent_of_their_mean_size": 24.2}, "RPBE against r²SCAN+rVV10": {"on_each_member's_sign": {"agree": 3, "disagree": 0}, "on_each_pair's_order": {"agree": 3, "disagree": 0}, "mean_difference": -0.243, "mean_absolute_difference_as_percent_of_the_mean_size": 5.6, "mean_absolute_difference_in_changes_between_members_as_percent_of_their_mean_size": 7.6}}}, {"quantity": "the reaction energy, in eV", "methods_and_checks": ["Plane-wave PAW DFT on slabs in the DFT code, with no zero-point terms. A learned potential proposed the structures, r²SCAN+rVV10 converged them, and any other method is a single point on those. This sort of step missed our check against measurements. Against 6 measured barriers to the desorption of H₂ from Si, Ge and diamond, and of HCl and HBr from Ge, with zero-point terms added and the lowest of our mechanisms for each, r²SCAN+rVV10 was off by 0.33 eV on average (15% of their mean size), and too high in 4. On the same structures the error was 0.34 eV (15%) in HSE06-D3(BJ), 0.43 eV (19%) in rev-vdW-DF2, 0.49 eV (21%) in RPBE. Of 8 differences over 0.3 eV between those cases, r²SCAN+rVV10 had the right sign in 8, and was off by 0.63 eV (39%) on average. Most of the references rest on desorption peaks with an assumed prefactor, and are uncertain by about 15%. The largest misses, on diamond, are each for one mechanism. RPBE has no dispersion term, so can put a state that dispersion binds, as it does a large adsorbed molecule, far too high. The methods' agreement is therefore also counted without it."], "members": [{"member": "CH₃* + H* → CH₄(g), at two neighbouring top atoms (N–CH₃ and N–H), with one top atom in four uncovered", "note": "Its own record lists a doubt.", "r²SCAN+rVV10": 3.69, "HSE06-D3(BJ)": 4.06, "rev-vdW-DF2": 3.81, "RPBE": 3.16}, {"member": "C₂H₅* + H* → C₂H₆(g), at two neighbouring top atoms (N–C₂H₅ and N–H), with one top atom in four uncovered", "note": "Its own record lists a doubt.", "r²SCAN+rVV10": 3.83, "HSE06-D3(BJ)": 4.2, "rev-vdW-DF2": 3.92, "RPBE": 3.04}, {"member": "H* + H* → H₂(g), at two neighbouring top atoms (N–H and N–H), with one top atom in four uncovered", "note": "Its own record lists a doubt.", "r²SCAN+rVV10": 4.79, "HSE06-D3(BJ)": 5.17, "rev-vdW-DF2": 4.78, "RPBE": 4.53}, {"member": "SiH₃* + H* → SiH₄(g), at two neighbouring top atoms (N–SiH₃ and N–H), with one top atom in four uncovered", "r²SCAN+rVV10": 5.23, "HSE06-D3(BJ)": 5.66, "rev-vdW-DF2": 5.19, "RPBE": 4.46}], "agreement": {"margin": 0.03, "all methods but RPBE": {"on_each_member's_sign": {"agree": 4, "disagree": 0}, "on_each_pair's_order": {"agree": 6, "disagree": 0}}, "all methods": {"on_each_member's_sign": {"agree": 4, "disagree": 0}, "on_each_pair's_order": {"agree": 4, "disagree": 2}}, "HSE06-D3(BJ) against r²SCAN+rVV10": {"on_each_member's_sign": {"agree": 4, "disagree": 0}, "on_each_pair's_order": {"agree": 6, "disagree": 0}, "mean_difference": 0.387, "mean_absolute_difference_as_percent_of_the_mean_size": 8.8, "mean_absolute_difference_in_changes_between_members_as_percent_of_their_mean_size": 3.4}, "rev-vdW-DF2 against r²SCAN+rVV10": {"on_each_member's_sign": {"agree": 4, "disagree": 0}, "on_each_pair's_order": {"agree": 6, "disagree": 0}, "mean_difference": 0.04, "mean_absolute_difference_as_percent_of_the_mean_size": 1.5, "mean_absolute_difference_in_changes_between_members_as_percent_of_their_mean_size": 10.4}, "RPBE against r²SCAN+rVV10": {"on_each_member's_sign": {"agree": 4, "disagree": 0}, "on_each_pair's_order": {"agree": 4, "disagree": 2}, "mean_difference": -0.588, "mean_absolute_difference_as_percent_of_the_mean_size": 13.4, "mean_absolute_difference_in_changes_between_members_as_percent_of_their_mean_size": 32.8}}}]}